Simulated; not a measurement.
{"formula": "Sr6Au2N3Cl", "space_group": "P-3m1", "property": "Bader charges", "method": {"name": "r²SCAN, with Bader's analysis of the density", "program": "our DFT code", "known_error": "In our tests on over 100 crystals, our DFT code's and VASP's mean charges of an element differed by 0.01 e in the median, and by about 0.3 e at most, in perchlorates, where our DFT code's match a calculation with all the electrons."}, "notes": ["A Bader charge is not an oxidation state: in a salt it's usually smaller, and in an alloy it also counts how the atoms share the space.", "Our own script averages the atoms' charges, and gives any maximum of the density on a bond between two like atoms of a non-metal or metalloid to those atoms.", "The values leave out spin–orbit coupling.", "The remaining notes are on the crystal's structure and ground state.", "With spin–orbit coupling a gap in r²SCAN is usually too narrow, so it needn't be nearer the real one than the gap without."], "caution": "The crystal's structure or ground state is in some doubt; see the notes after the results.", "values": {"mean_charges_e": {"Sr": 1.41, "Au": -0.86, "N": -1.96, "Cl": -0.87}, "mean_basin_volumes_Å3": {"Sr": 18.9, "Au": 37.1, "N": 22.2, "Cl": 31.5}}, "structure": {"cell": {"a": 3.882, "c": 21.91}, "sites": [["Sr", "2c", 0, 0, 0.2776], ["Sr", "2d", "1/3", "2/3", 0.0617], ["Sr", "2d", "1/3", "2/3", 0.5994], ["Au", "2d", "1/3", "2/3", 0.8304], ["N", "1a", 0, 0, 0], ["N", "2d", "1/3", "2/3", 0.3401], ["Cl", "1b", 0, 0, 0.5]], "relaxed_in": "r²SCAN", "starting_structure": "a calculated one, made by putting other elements into a structure from the Materials Project or the Crystallography Open Database and relaxing it with the learned potential PET-OMat"}, "ground_state": {"method": "r²SCAN", "program": "our DFT code", "energy_above_hull_meV_per_atom": 5, "magnetic_order": "none"}, "notes_on_the_results": {"notes": ["The remaining notes are on the crystal's structure and ground state.", "In our tests on compounds of Rh, Ir, Pd, Pt or Au with oxygen or a halogen, so narrow a gap in r²SCAN was typically 45 to 65% narrower than HSE06's, which may itself be too wide."]}, "run_times": {"this_property": ["Our DFT code, r²SCAN single point with Bader charges (12 atoms, 200 k-points): 21 s on 4 vCPUs (Intel Xeon)."]}}